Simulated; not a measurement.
{"formula": "C9H10N4S2", "space_group": "P-1", "property": "effective masses", "method": {"name": "r²SCAN+rVV10 without spin–orbit coupling or phonons, as the bare bands' conductivity masses, averaged over each edge's carriers at 300 K", "program": "The DFT code and BoltzTraP2 26.3.1"}, "notes": ["A carrier's mass is the harmonic mean over directions.", "The distance to the next band is the least at one k-point, among the states within 0.1 eV of the edge.", "Coordinates of k are in the reciprocal axes of the conventional cell.", "The remaining notes are on the crystal's structure and ground state.", "In a crystal of molecules, the gap in r²SCAN+rVV10 was typically 35 to 45% narrower than by G₀W₀ in our tests."], "values": {"electron_mass_mₑ": 3.5, "electron_masses_by_direction_mₑ": {"at 5° from [10−1]": 1.9, "at 12° from the normal to the ac plane": 5.2, "at 23° from [101]": 6.5}, "electron_density_of_states_mass_mₑ": 4.7, "effective_density_of_conduction_states_at_300_K_per_cm3": 2.5e+20, "conduction_bottom_at": "near k = (0.13, 0.39, 0.65)", "distance_to_the_next_conduction_band_eV": 0.06, "hole_mass_mₑ": 4.2, "hole_masses_by_direction_mₑ": {"at 14° from the normal to the bc plane": 1.8, "at 2° from b": 7.5, "normal to the ab plane": 41}, "hole_density_of_states_mass_mₑ": 4.9, "effective_density_of_valence_states_at_300_K_per_cm3": 2.7e+20, "valence_top_at": "zone-boundary point k = (0, 0.5, 0.5)", "distance_to_the_next_valence_band_eV": 0.08}, "structure": {"cell": {"a": 6.81, "b": 9.19, "c": 9.471, "alpha": 68.49, "beta": 72.32, "gamma": 73.67}, "sites": [["C", "2i", 0.0264, 0.176, 0.4811], ["C", "2i", 0.0875, 0.7186, 0.4414], ["C", "2i", 0.1881, 0.3624, 0.0768], ["C", "2i", 0.205, 0.0777, 0.0789], ["C", "2i", 0.2578, 0.2393, 0.0133], ["C", "2i", 0.2644, 0.1551, 0.607], ["C", "2i", 0.2729, 0.6456, 0.9447], ["C", "2i", 0.3871, 0.7151, 0.8038], ["C", "2i", 0.3945, 0.4344, 0.8433], ["H", "2i", 0.0308, 0.856, 0.5962], ["H", "2i", 0.0883, 0.3717, 0.1871], ["H", "2i", 0.0948, 0.063, 0.1918], ["H", "2i", 0.1328, 0.0578, 0.0004], ["H", "2i", 0.1859, 0.6993, 0.035], ["H", "2i", 0.2437, 0.6504, 0.4458], ["H", "2i", 0.3441, -0.0162, 0.0932], ["H", "2i", 0.4147, 0.8356, 0.7585], ["H", "2i", 0.4626, 0.1632, 0.7251], ["H", "2i", 0.4306, 0.958, 0.4016], ["N", "2i", 0.2241, 0.1044, 0.5072], ["N", "2i", 0.2768, 0.4875, 0.9667], ["N", "2i", 0.3879, 0.2851, 0.8668], ["N", "2i", 0.4437, 0.1064, 0.6566], ["S", "2i", 0.0573, 0.2968, 0.6726], ["S", "2i", 0.5057, 0.5845, 0.6939]], "relaxed_in": "r²SCAN+rVV10", "starting_structure": "a measured one from the Crystallography Open Database"}, "ground_state": {"method": "r²SCAN+rVV10", "program": "dft", "energy_above_hull_meV_per_atom": 216, "magnetic_order": "none"}, "notes_on_the_results": {"on_the_method": {"known_error": "We have no test on crystals of molecules or on bands as narrow as its electrons' and holes', whose masses depend strongly on the functional, and whose real carriers often hop as small polarons."}}, "run_times": {"this_property": ["r²SCAN+rVV10 single point with band energies, 6 runs (50 atoms, 24 k-points): from 11 s (bands at 1 k-point) to 47 s (bands at 320 k-points) on 16 vCPUs (AMD EPYC), summing to 2.6 min.", "BoltzTraP2, band interpolation and Boltzmann transport (50 atoms, 7 bands, 350 irreducible k-points): 6 s on 4 vCPUs (AMD EPYC).", "Together these used 41 vCPU-minutes."]}}